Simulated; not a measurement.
{"formula": "Pd2Ag5Au5", "space_group": "C2/m", "property": "relaxed structure and formation energy", "method": {"name": "r²SCAN", "program": "dft", "known_error": "On alloys and other crystals with few anions or none in our tests, it missed measured formation enthalpies by 0.05 eV per atom and volumes by 1.5% on average. Its competing phases and elements may have used any of our builds. Put on one zero, their energies agreed within 0.13 meV per atom in nine of ten, but about one magnetic run in fifty ended in another state."}, "notes": ["A learned potential took the relaxation's first steps, and DFT finished it. No distortion of lower symmetry was looked for, except any that an order of spins or orbitals brings, so the crystal may be unstable against one.", "The values with spin–orbit coupling rest on a further run, with no atom moved. All the others leave it out.", "The hull is built from a list of measured and predicted phases of these elements, in the same method. Most of those were relaxed by a learned potential and then loosely by DFT, which in a few left the potential's cell as it was.", "In our tests the cohesive energies of 22 transition metals missed by 0.4 eV per atom on average, and a compound carries its elements' errors in proportion.", "The states at the Fermi level are averaged over about 0.1 eV.", "A label such as Ag1 counts that element's sites, in the structure's order.", "The formation energy is relative to fcc Pd (ferromagnetic in r²SCAN, unlike the real metal; the moments lower that metal by about 10 meV per Pd atom), fcc Ag and fcc Au.", "Our list of phases has no other structure of this formula, so none was compared."], "structure": {"cell": {"a": 12.246, "b": 4.1, "c": 9.056, "beta": 116.75}, "sites": [["Pd", "4i", 0.1671, 0, 0.4993], ["Ag", "2a", 0, 0, 0], ["Ag", "4i", 0.0821, 0, 0.7462], ["Ag", "4i", 0.2512, 0, 0.2553], ["Au", "2d", 0, 0.5, 0.5], ["Au", "4i", 0.3335, 0, 0.9998], ["Au", "4i", 0.4132, 0, 0.7432]], "relaxed_in": "r²SCAN", "before_relaxation": {"source": "a calculated one from the Alexandria database", "space_group": "C2/m", "cell": {"a": 12.375, "b": 4.144, "c": 9.169, "beta": 116.99}, "sites": [["Pd", "4i", 0.1671, 0, 0.499], ["Ag", "2a", 0, 0, 0], ["Ag", "4i", 0.0821, 0, 0.7462], ["Ag", "4i", 0.2511, 0, 0.255], ["Au", "2d", 0, 0.5, 0.5], ["Au", "4i", 0.3336, 0, 0.9998], ["Au", "4i", 0.4132, 0, 0.7434]]}}, "values": {"formation_energy_eV_per_atom": -0.104, "energy_above_hull_meV_per_atom": 4, "cohesive_energy_eV_per_atom": 3.41, "band_gap_eV": 0.0, "states_at_fermi_level_per_eV_per_atom": 0.25, "unenhanced_sommerfeld_coefficient_mJ_per_K2_per_mol_of_atoms": 0.6, "density_g_per_cm3": 14.21, "volume_Å3_per_atom": 16.92, "magnetic_order": "none", "formation_energy_with_spin_orbit_eV_per_atom": -0.103, "band_gap_with_spin_orbit_eV": 0.0, "states_at_fermi_level_with_spin_orbit_per_eV_per_atom": 0.26, "dimensions_of_bonding": 3, "is_polar": false, "nearest_neighbours_Å": {"Pd–Au": 2.82, "Pd–Ag": 2.83, "Au–Au": 2.84, "Ag–Au": 2.85}, "neighbours": {"Pd": "5 Au (1 at 2.82, 2 at 2.84 and 2 at 2.90 Å), 5 Ag (1 at 2.83, 3 at 2.85 and 1 at 2.86 Å) and 2 Pd at 2.88 Å [cuboctahedron]", "Ag1": "8 Au (4 at 2.89 and 4 at 2.92 Å) and 4 Ag (2 at 2.89 and 2 at 2.90 Å) [cuboctahedron]", "Ag2": "2 Pd at 2.85 and 2.86 Å, 7 Au (2 at 2.86 and 5 at 2.90 Å) and 3 Ag (1 at 2.89 and 2 at 2.90 Å) [cuboctahedron]", "Ag3": "3 Pd (1 at 2.83 and 2 at 2.85 Å), 6 Au (1 at 2.85, 2 at 2.88 and 3 at 2.91 Å) and 3 Ag at 2.90 Å [cuboctahedron]", "Au1": "2 Au at 2.84 Å, 6 Ag (2 at 2.85 and 4 at 2.86 Å) and 4 Pd at 2.90 Å [cuboctahedron]", "Au2": "8 Ag (2 at 2.89, 3 at 2.90 and 3 at 2.91 Å) and 4 Au (3 at 2.90 and 1 at 2.92 Å) [cuboctahedron]", "Au3": "3 Pd (1 at 2.82 and 2 at 2.84 Å), 3 Au (1 at 2.84, 1 at 2.90 and 1 at 2.92 Å) and 6 Ag (2 at 2.88, 2 at 2.90 and 2 at 2.92 Å) [cuboctahedron]"}, "lowest_mixture_of_other_formulas": [{"formula": "PdAg6Au5", "space_group": "Immm", "share_of_atoms": 0.455, "formation_energy_eV_per_atom": -0.095, "structure_is_from": "Alexandria"}, {"formula": "PdAgAu2", "space_group": "P4/mmm", "share_of_atoms": 0.273, "formation_energy_eV_per_atom": -0.122, "structure_is_from": "Alexandria"}, {"formula": "Pd2Ag4Au3", "space_group": "C2/m", "share_of_atoms": 0.273, "formation_energy_eV_per_atom": -0.115, "structure_is_from": "Alexandria"}], "energy_above_that_mixture_meV_per_atom": 4}, "notes_on_the_results": {"notes": ["The relaxed crystal is itself among the listed phases, one from Alexandria.", "No lower state came from starting with parallel spins.", "Its electrons could fill whole bands, but these overlap the next by at least 1.82 eV."]}, "run_times": {"relaxation_and_ground_state": ["The learned potential PET-MAD, first guess at the structure, which DFT may not use (12 atoms): 9 s on 4 vCPUs (AMD EPYC).", "r²SCAN single point (12 atoms, 48 k-points, spin-polarised): 5 s on 16 vCPUs (AMD EPYC).", "r²SCAN single point, 4 runs (12 atoms): from 14 s (144 k-points, light settings) to 80 s (480 k-points) on 4 vCPUs (Intel Xeon), summing to 2.5 min.", "r²SCAN relaxation (12 atoms, 200 k-points, 6 steps): 4 s on one H100 GPU.", "r²SCAN relaxation (12 atoms, 480 k-points, 6 steps): 99 s on 4 vCPUs (Intel Xeon 6975P-C).", "r²SCAN single point with band energies (12 atoms, 240 k-points, bands at 314 k-points): 2.0 min on 4 vCPUs (AMD EPYC 7R13).", "r²SCAN single point with density of states (12 atoms, 108 k-points, 864-point k-mesh for the density of states): 10 s on 16 vCPUs (AMD EPYC).", "r²SCAN+SOC single point with density of states (12 atoms, 108 k-points, 864-point k-mesh for the density of states): 60 s on 16 vCPUs (AMD EPYC).", "Together these used 45 vCPU-minutes and 4 s of an H100."]}}